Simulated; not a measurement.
{"material": "amorphous Hf₈₇Ta₁₃ oxide", "nominal_atomic_percent": {"Hf": 28.38, "O": 67.37, "Ta": 4.24}, "how_its_cells_were_made": "The learned potential PET-MAD-S 1.6 cooled 6 melts of about 98 atoms (starting temperature 4300 to 4500 K) at 94 to 99 K/ps, with its pressure corrected to DFT's, to 45% of their starting temperature, and then to 300 K in a few ps. VASP, in r²SCAN+rVV10 without spin, then relaxed each glass's atoms and volume at 0 K. Springs kept the hot anions from pairing. So fast a quench leaves more disorder than a real glass has, and the composition may really crystallise or unmix.", "cells": 6, "density": {"method": "The volume that VASP's r²SCAN+rVV10 gave after the learned potential's quench.", "known_error": "It was 4% from the measured density (root mean square) in 45 oxide glasses and dense films.", "g_per_cm3": 9.25}, "thermal_conductivity": {"method": "Calculated by the harmonic theory of Allen and Feldman, in r²SCAN+rVV10 without spin, by our plane-wave PAW DFT code. That relaxed each cell's atoms again at its volume, to 0.003 eV/Å, and found its force constants by perturbation theory, at 500 eV and Γ. They were interpolated to 4×4×4 wavevectors, with the long-ranged forces of the Born charges. A mode's diffusivity sums its couplings to the others by the heat flux, and we gave that sum's delta function a Gaussian's standard deviation of 1.1 to 1.2 meV, which is four spacings of the lower half of the modes. The modes have Bose–Einstein statistics, and the structure is frozen at every temperature. Anharmonicity, the long free paths of sound waves, any electrons' heat and a film's interfaces are left out.", "known_error": "It usually reads low, and it failed its check on films. For about 55 bulk oxide glasses at room temperature, it gave a median 0.8 of the measured value, and 0.65 to 1.1 for eight in ten. About a quarter of those were measured as diffusivities, which we multiplied by our own heat capacities. For 19 oxide and nitride films the median was 0.8 too, but that range was 0.5 to 1.6, and it predicted the changes between one laboratory's films no better than assuming none. In–Zn and In–Ga–Zn oxides read 0.45 to 0.75, and no oxide of Hf or Zr could be checked. Other temperatures are nearly unchecked, and the cold values can be much lower still, as Si₃N₄'s was at 100 K.", "numerical_tests": "In tests on three to fourteen oxide cells each, other k-points, a higher cutoff or HSE06 moved the value at 300 K by under 2%. Twice the atoms moved Al₂O₃'s by 2%, and SiO₂'s by −1 ± 8%. VASP's force constants, with our own sum, agreed within 3% in two cells.", "cautions": ["Some of these results are doubtful; see the notes after them."], "at_300_k_w_per_m_k": 0.826, "its_standard_error_over_the_cells": 0.02, "by_cell_at_300_k_w_per_m_k": {"1": 0.747, "2": 0.809, "3": 0.827, "4": 0.854, "5": 0.916, "6": 0.802}, "thermal_diffusivity_at_300_k_mm2_per_s": 0.328, "by_temperature_w_per_m_k": {"100 K": 0.402, "150 K": 0.555, "200 K": 0.674, "250 K": 0.762, "300 K": 0.826, "400 K": 0.907, "500 K": 0.953, "600 K": 0.98}, "notes_on_the_results": {"cautions": ["In cell 5, the Bragg reflections are near or over our limit for a glass, so there may be some crystalline order.", "In cell 6, some interpolated modes away from Γ are imaginary, and are left out."]}}, "minimum_thermal_conductivity": {"method": "Cahill and Pohl's formula, for comparison, with the speeds of sound from Voigt's averages of VASP's r²SCAN+rVV10 elastic constants. For those a learned potential proposed how the ions follow a strain.", "known_error": "For about 75 oxides and nitrides, the value at 300 K was a median 1.0 times the measured one, and 0.7 to 1.6 for eight in ten. Such cells' Young's moduli average about a fifth under the measured ones, so the speeds are probably a tenth low.", "longitudinal_and_transverse_speeds_km_per_s": [4.47, 2.35], "at_300_k_w_per_m_k": 0.87, "at_high_temperature_w_per_m_k": 0.95}, "thermodynamics": {"method": "Our harmonic sums over the same r²SCAN+rVV10 modes of our DFT code, at constant volume.", "known_error": "They weren't checked against measurements. They leave out anharmonicity, expansion, the glass transition and the configurational entropy.", "heat_capacity_j_per_g_k": {"100 K": 0.116, "150 K": 0.171, "200 K": 0.215, "250 K": 0.248, "300 K": 0.272, "400 K": 0.303, "500 K": 0.321, "600 K": 0.332}, "vibrational_entropy_at_300_k_j_per_k_and_mole_of_atoms": 20.4, "zero_point_energy_mev_per_atom": 68.2}, "vibrations": {"method": "Our sums over the same harmonic r²SCAN+rVV10 modes and Allen–Feldman diffusivities of our DFT code, with the cells pooled. A participation ratio is 1 where all atoms share a mode's energy equally.", "known_error": "They weren't checked against measurements. In four cells of various glasses, VASP's wavenumbers agreed within about 5 cm⁻¹ (root mean square). So small a cell describes the lowest band poorly, and overstates a localised mode's participation ratio.", "columns": ["per cent of the modes", "their mean diffusivity in mm²/s", "per cent of the conductivity at 300 K", "their mean participation ratio at Γ", "per cent of the infrared intensity at Γ, by the Born charges of every cell"], "by_wavenumber_per_cm": {"0 to 50": [2.1, 0.748, 6.2, 0.21, 0.1], "50 to 100": [8.3, 0.437, 14.5, 0.24, 0.8], "100 to 150": [10.3, 0.378, 15.3, 0.26, 1.3], "150 to 200": [9.0, 0.323, 11.1, 0.32, 3.2], "200 to 250": [8.1, 0.234, 7.0, 0.34, 5.1], "250 to 300": [6.6, 0.258, 5.9, 0.34, 10.7], "300 to 350": [6.5, 0.297, 6.4, 0.33, 14.0], "350 to 400": [6.6, 0.31, 6.3, 0.35, 14.5], "400 to 450": [6.6, 0.313, 6.0, 0.33, 12.4], "450 to 500": [7.0, 0.293, 5.5, 0.31, 10.7], "500 to 550": [6.2, 0.299, 4.5, 0.3, 7.5], "550 to 600": [5.4, 0.3, 3.6, 0.28, 5.0], "600 to 650": [4.6, 0.319, 3.0, 0.27, 4.8], "650 to 700": [3.5, 0.311, 2.0, 0.27, 3.0], "700 to 750": [3.4, 0.274, 1.5, 0.25, 2.1], "750 to 800": [2.9, 0.182, 0.8, 0.18, 1.8], "800 to 850": [1.6, 0.129, 0.3, 0.1, 1.6], "850 to 900": [0.9, 0.12, 0.1, 0.05, 1.1], "900 to 950": [0.4, 0.038, 0.0, 0.05, 0.4]}}, "dielectric_response": {"method": "Perturbation theory in r²SCAN+rVV10 by our DFT code, on a shifted 2×2×2 mesh, with the ions' part from the harmonic modes at Γ. One soft mode can dominate that part in a cell, so these are medians over every cell.", "known_error": "These weren't themselves checked against measurements. In 356 oxide cells both constants were a median 2% above those of a method in VASP, whose static constant erred by about 25% against measured oxides. That one was 1.6 to 1.8 times too high for five of nine films with much La or Zr, and only 0.4 to 0.6 of the four highest measured constants, those of Nb₂O₅, SrTa₂O₆, LaLuO₃ and a bismuth borate.", "electronic_dielectric_constant": 4.34, "static_dielectric_constant": 18.8, "mean_born_charges_e": {"Hf": 5.03, "O": -2.47, "Ta": 5.64}}, "run_times": ["r²SCAN+rVV10 relaxation, perturbation theory with a field and Allen–Feldman sums in our DFT code, 6 runs (98 atoms): 770 to 860 s each on 16 vCPUs (AMD EPYC)."]}